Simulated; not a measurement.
{"formula": "CsYCoS3", "space_group": "Cmcm", "property": "refractive index and optical absorption", "method": {"name": "r²SCAN+rVV10 by independent particles, moved to HSE06's gap, without excitons, local fields, phonons or spin–orbit coupling", "program": "dft", "known_error": "We have no test on magnets, and in our tests on 54 other crystals with direct gaps over 1.2 eV, it missed the refractive index measured below the gap by 3% on average."}, "notes": ["HSE06 can open a false gap in a magnetic chalcogenide, pnictide or intermetallic compound of V, Cr, Fe, Co or Ni that is really a metal, or make a real gap far too wide: in one of our tests three times the measured one.", "The onsets share the error of HSE06's gap. In our tests on 44 magnetic insulators of 3d metals, HSE06 missed the measured gap, mostly an edge of absorption, by 0.7 eV on average, and was usually too wide.", "The remaining notes are on the crystal's structure and ground state.", "Without a U, the gap in r²SCAN+rVV10 of a compound with moments on an open d shell can be several times too narrow.", "r²SCAN+rVV10 can choose the wrong magnetic order, or give one to a crystal that really has none."], "caution": "Some of these results are doubtful; see the notes after them.", "structure": {"cell": {"a": 3.955, "b": 15.238, "c": 10.478}, "sites": [["Cs", "4c", 0, 0.2617, 0.25], ["Y", "4a", 0, 0, 0], ["Co", "4c", 0, 0.5358, 0.25], ["S", "4c", 0, 0.951, 0.25], ["S", "8f", 0, 0.385, 0.5655]], "relaxed_in": "r²SCAN+rVV10", "starting_structure": "a calculated one from the Alexandria database"}, "values": {"refractive_index_at_long_wavelengths": 2.18, "electronic_permittivity": 4.77, "refractive_index_at_589_nm": 2.33, "refractive_index_at_589_nm_by_polarisation": {"along a": 2.39, "along b": 2.12, "along c": 2.46}, "birefringence_at_long_wavelengths": 0.22, "birefringence_at_589_nm": 0.338, "abbe_number": null, "onset_of_direct_absorption_at_1_per_μm_eV": 2.57, "onset_above_band_gap_eV": 0.07, "onset_of_direct_absorption_at_10_per_μm_eV": 2.8, "direct_absorption_at_589_nm_per_μm": 0, "efficiency_of_an_ideal_solar_cell_0.5_μm_thick_by_direct_absorption_percent": 10.5}, "ground_state": {"method": "r²SCAN+rVV10", "program": "dft", "energy_above_hull_meV_per_atom": 0, "magnetic_order": "antiferromagnetic"}, "notes_on_the_results": {"notes": ["Every transition is moved up by 1.54 eV, which makes the least direct gap 2.57 eV, as in HSE06. The band gap in HSE06 is 2.50 eV, and without phonons nothing is absorbed between the two.", "The transition across r²SCAN+rVV10's least direct gap is weak: its Kane energy 2|p|²/m is 0.14 eV, as a mean over polarisations (0.41 along a, 0.00 along b and 0.00 along c). The first transition at that point whose mean Kane energy is 1 eV or more lies 2.92 eV higher.", "Some polarisation reaches 1 per μm at 2.57 eV, and at 3.30 eV all of them do, a spread of 0.72 eV. By axis, it is first reached at 2.57 eV along a, 3.30 eV along b and 2.70 eV along c.", "Up to 10 eV, the mean ε₂, smoothed by 0.1 eV, has 6 peaks, of which the lowest in energy and the most prominent are 1.7 at 2.9 eV, 2.9 at 3.8 eV, 4.1 at 5.5 eV and 5.8 at 7.8 eV.", "The mean index rises by 0.2554 from 656 to 486 nm, for an Abbe number of 5.2, which doesn't count, since the crystal absorbs at or near those wavelengths.", "Sunlight (AM1.5G) offers 6.2 mA/cm² above the band gap of 2.50 eV, of which a film 500 nm thick on a mirror, with no reflection at its front, absorbs 5.2 by direct transitions. With only the radiative loss of a perfect absorber with that gap, a film's efficiency would be 10.5%. That is as uncertain as the absorption near the edge.", "The shift exceeds the gap that it corrects, so the strength of the absorption near the edge is uncertain. Where that absorption is strong, the index is uncertain too, even at long wavelengths. In a magnet one shift for all transitions is crude, and those within an ion's own shell, which colour many such crystals, are missing."]}, "run_times": {"this_property": ["HSE06 single point with band energies (24 atoms, 12 k-points, bands at 8 k-points, spin-polarised): 97 s on 32 vCPUs (Intel Xeon).", "r²SCAN+rVV10 single point with independent-particle optics (24 atoms, 60 k-points, 30-point k-mesh for the optics, 264 bands, k·p interpolation between the k-points, spin-polarised): 1.8 min on 16 vCPUs (AMD EPYC).", "r²SCAN+rVV10 single point with independent-particle optics (24 atoms, 60 k-points, 1 k-point for the optics, 77 empty bands, spin-polarised): 87 s on 16 vCPUs (Intel Xeon).", "Together these used 1.7 vCPU-hours."]}}